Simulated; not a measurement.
{"formula": "Y2Ru3Zn", "space_group": "R-3m", "property": "magnetocrystalline anisotropy and orbital moments", "method": {"name": "r²SCAN with spin–orbit coupling, in the projected form, by second variation, summed by tetrahedra, without the spins' canting", "program": "dft", "known_error": "On 20 ferromagnetic metals in our tests, given their measured structures and orders, it had the measured easy direction for 16 and the anisotropy constant within a factor of two for 10, but another order can reverse its sign. r²SCAN has no unique form for spins that can tilt. On 60 random magnets with small cells, in the DFT code but with smearing, older PAW data and coarser k-meshes, the spin–orbit part in its multicollinear form, which we trust less, differed from the projected form's by a median of 21%, and had the other sign for 6."}, "notes": ["The anisotropy is for 0 K, and includes the dipolar energy. We haven't tested the orbital moments against measurements.", "The remaining notes are on the crystal's structure and ground state.", "r²SCAN can give a metal moments that are too large, or that the real one lacks, and can choose the wrong order."], "caution": "The crystal's structure or ground state is in some doubt; see the notes after the results.", "values": {"anisotropy_constant_MJ_per_m3": 0.86, "anisotropy_energy_meV_per_magnetic_atom": 0.19, "easy_axis": "c", "direction_is_clear_of_the_k_point_error": true, "spin_magnetisation_T": 0.19, "orbital_moments_μB": {"spins along c": {"Y": 0.0, "Ru": 0.034}, "spins along a": {"Y": -0.005, "Ru": 0.04}}}, "structure": {"cell": {"a": 5.342, "c": 12.947}, "sites": [["Y", "6c", 0, 0, 0.3769], ["Ru", "9d", 0.5, 0, 0.5], ["Zn", "3a", 0, 0, 0]], "relaxed_in": "r²SCAN", "starting_structure": "a calculated one from the Alexandria database"}, "ground_state": {"method": "r²SCAN", "program": "dft", "energy_above_hull_meV_per_atom": 1, "magnetic_order": "ferromagnetic", "kind_of_order_is_decided_in_this_method": false}, "notes_on_the_results": {"notes": ["Spin–orbit coupling is added to the collinear state by second variation. In r²SCAN the spin moments within atomic spheres are Y −0.14, Ru 0.75 μB.", "The easy axis is c. Spins at right angles to it, along a, cost 0.192 meV per magnetic atom more, so K = 0.86 MJ/m³, to within about 0.06 from the k-points and how they are summed.", "In meV per magnetic atom, the energy along a less that along c is made of +0.191 from spin–orbit coupling in second variation with smearing, +0.005 from removing the smearing and −0.004 from the dipolar fields between the atoms (without a sample's shape). Half the change in each element's spin–orbit energy is Y +0.013, Ru +0.172, Zn −0.004. That splits what two elements cause together equally between them, and would add up to the first part if second order were exact.", "Orbital moments are means over a site's atoms, projected on orthogonalised (Löwdin) atomic orbitals, in second variation, and positive where parallel to the atom's spin.", "The anisotropy field 2|K|/M would be 11.6 T and the hardness 5.58, but no field, magnetic hardness or energy product is given as a value where μ₀M is under 0.2 T.", "The dipolar part is summed over the spin density of the run without spin–orbit coupling. It leaves out each atom's field on itself, taking an atom to be all the points that lie nearest to it.", "In its projected form, r²SCAN sees the spin density only along the direction that is being tested, so a tilt of the spins away from that direction has no exchange field. Symmetry lets the spins cant when they lie along some of these directions. The projected form leaves out the energy of that canting, which can exceed the whole anisotropy, and reverse its sign.", "The finest k-mesh has 2,744 points. The directions' energies are summed on it by tetrahedra, which have no smearing but converge more slowly with the k-mesh. The density, the spin and orbital moments and the elements' shares have a Gaussian smearing of 0.1 eV. The PAW data and the cutoff, of 495 eV, are the defaults of the DFT code.", "The remaining notes are on the crystal's structure and ground state.", "The magnetic order is undecided, since the lowest states are too close to rank with confidence.", "The ground state leaves out spin–orbit coupling, which is strong on Ru, and can change or remove the moments, and with them the order and any gap."]}, "run_times": {"this_property": ["r²SCAN single point (6 atoms, 7×7×7 k-mesh, spin-polarised): 26 s on 4 vCPUs (Intel Xeon).", "NumPy and SciPy, dipolar sum over the spin density: 4 s on 4 vCPUs (Intel Xeon).", "r²SCAN single point with force-theorem magnetic anisotropy, continued from the converged state (6 atoms, 7×7×7 k-mesh, 14×14×14 k-mesh for the non-self-consistent bands, spin-polarised): 3.2 min on 4 vCPUs (Intel Xeon).", "Together these used 15 vCPU-minutes."]}}